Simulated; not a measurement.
{"formula": "Ta5Co", "space_group": "C2/m", "property": "electric field gradients and quadrupole couplings", "method": {"name": "r²SCAN", "program": "dft", "known_error": "In our tests on 74 crystals, none a known magnet or with a U, 83 quadrupole couplings lay typically 10% from the measured ones, but small ones can be far off, and in four salts with nearly degenerate d orbitals Fe's Mössbauer splittings were mostly 1.6 to 3 times too large."}, "notes": ["The gradients are for atoms at rest. Vzz is the tensor's principal value of largest size. A coupling is the size of eQVzz/h, for the isotope's tabulated quadrupole moment Q (Stone, IAEA, INDC(NDS)-0833, 2021). A site's number counts its element's sites in the structure's order.", "Spin–orbit coupling is left out, which can move the gradients at and beside Ta. In our tests it moved some heavy elements' by next to nothing, and Bi's in Bi₂Se₃ by over half.", "The remaining notes are on the crystal's structure and ground state.", "r²SCAN puts the magnetic metals Cr, Fe and Co too low in energy beside many of their compounds, so one that has been made can seem unstable, most of all where that element is among its competing phases.", "r²SCAN can give a metal moments that are too large, or that the real one lacks, and can choose the wrong order."], "caution": "Some of these results are doubtful; see the notes after them.", "structure": {"cell": {"a": 10.292, "b": 3.274, "c": 6.327, "beta": 108.31}, "sites": [["Ta", "2a", 0, 0, 0], ["Ta", "4i", 0.3372, 0, 0.1759], ["Ta", "4i", 0.3408, 0, 0.6636], ["Co", "2c", 0, 0, 0.5]], "relaxed_in": "r²SCAN", "starting_structure": "a calculated one from the Alexandria database"}, "values": {"sites": {"Ta1": {"Vzz_1e21_V_per_m2": 16.9, "asymmetry": 0.13, "isotope": "181Ta", "quadrupole_coupling_size_MHz": 1297, "highest_NQR_line_MHz": 277}, "Ta2": {"Vzz_1e21_V_per_m2": 5.15, "asymmetry": 0.7, "isotope": "181Ta", "quadrupole_coupling_size_MHz": 395, "highest_NQR_line_MHz": 80.2}, "Ta3": {"Vzz_1e21_V_per_m2": 5.77, "asymmetry": 0.53, "isotope": "181Ta", "quadrupole_coupling_size_MHz": 442, "highest_NQR_line_MHz": 92.0}, "Co": {"Vzz_1e21_V_per_m2": 2.29, "asymmetry": 0.95, "Vzz_axis": "along b", "isotope": "59Co", "quadrupole_coupling_size_MHz": 23.3, "highest_NQR_line_MHz": 4.51}}}, "ground_state": {"method": "r²SCAN", "program": "dft", "energy_above_hull_meV_per_atom": 60, "magnetic_order": "antiferromagnetic", "kind_of_order_is_decided_in_this_method": false}, "notes_on_the_results": {"notes": ["By Löwdin's projections, Co's d orbitals hold 7.71 electrons, and dxy + dx²−y² − (dxz + dyz)/2 − dz² is +0.02, with z along the axis of Vzz. These counts move charge from anions to cations, so they compare only between sites with like neighbours, and to about 0.03 electron. A positive imbalance makes Vzz more positive, but uneven p orbitals, which aren't counted, often outweigh it.", "At Ta1, Ta2 and Ta3, a coarser mesh of k-points may change the gradient by up to a quarter, or by 0.04 × 10²¹ V/m² where it is small.", "The gradients are those of the magnetic state, whose order, uneven filling of the orbitals or slight distortion can give a site a gradient or an asymmetry that the structure's symmetry forbids. Where it makes a site's atoms differ, the largest is given. Vzz runs from −3.53 to +5.15 at Ta2 and from +4.64 to +5.77 at Ta3. An NQR line leaves out the hyperfine field of that order, which would split it.", "Where the asymmetry is near 1, Vzz's sign and axis say little.", "The remaining notes are on the crystal's structure and ground state.", "The magnetic order is undecided, since the lowest states are too close to rank with confidence.", "A non-collinear magnetic order, of which none was calculated, is likely to be lower.", "In its magnetic order, a distortion shifts atoms by up to 0.01 Å, which is averaged out in the structure that is given."]}, "run_times": {"this_property": ["r²SCAN single point with electric field gradients, 2 runs (24 atoms, spin-polarised): 3.2 min (216 k-points) and 5.8 min (480 k-points) on 16 vCPUs.", "r²SCAN single point (24 atoms, 288 k-points, spin-polarised): 4.9 min on 16 vCPUs (Intel Xeon).", "Together these used 3.7 vCPU-hours."]}}